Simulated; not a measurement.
{"formula": "PtIn4", "space_group": "P4/mmm", "property": "electric field gradients and quadrupole couplings", "method": {"name": "r²SCAN", "program": "dft", "known_error": "These runs use's own PAW data, which differ from the ground state's."}, "notes": ["The gradients are for atoms at rest. Vzz is the tensor's principal value of largest size. A coupling is the size of eQVzz/h, for the isotope's tabulated quadrupole moment Q (Stone, IAEA, INDC(NDS)-0833, 2021).", "Spin–orbit coupling is left out, which can move the gradients at and beside Pt and In. In our tests it moved some heavy elements' by next to nothing, and Bi's in Bi₂Se₃ by over half.", "We haven't compared a gradient at Pt with measurement, so the known error doesn't cover it."], "caution": "Some of these results are doubtful; see the notes after them.", "values": {"sites": {"Pt": {"Vzz_1e21_V_per_m2": 4.92, "asymmetry": 0.0, "Vzz_axis": "along c"}, "In": {"Vzz_1e21_V_per_m2": 15.9, "asymmetry": 0.12, "isotope": "115In", "quadrupole_coupling_size_MHz": 297, "highest_NQR_line_MHz": 49.5}}}, "structure": {"cell": {"a": 4.527, "c": 6.056}, "sites": [["Pt", "1a", 0, 0, 0], ["In", "4i", 0, 0.5, 0.2618]], "relaxed_in": "r²SCAN", "starting_structure": "a calculated one, made by putting other elements into a structure from the Materials Project or the Crystallography Open Database and relaxing it with the learned potential PET-OMat"}, "ground_state": {"method": "r²SCAN", "program": "dft", "energy_above_hull_meV_per_atom": 44, "magnetic_order": "none"}, "notes_on_the_results": {"notes": ["At Pt, a coarser mesh of k-points changes the gradient by 10%.", "By Löwdin's projections in the DFT code, Pt's d orbitals hold 9.08 electrons, and dxy + dx²−y² − (dxz + dyz)/2 − dz² is 0.00, with z along the axis of Vzz. These counts move charge from anions to cations, so they compare only between sites with like neighbours, and to about 0.03 electron. A positive imbalance makes Vzz more positive, but uneven p orbitals, which aren't counted, often outweigh it.", "The gradient at Pt is what is left of large parts that cancel.", "At In, a coarser mesh of k-points may change the gradient by up to a quarter, or by 0.04 × 10²¹ V/m² where it is small.", "The remaining notes are on the crystal's structure and ground state.", "The crystal's relaxation began in space group P4/nbm with 10 atoms in the primitive cell, and ended within 0.03 Å of the higher symmetry of space group P4/mmm.", "The crystal lies 44 meV per atom above another structure of this formula, one from our own calculations in space group R-3m."]}, "run_times": {"this_property": ["r²SCAN single point with electric field gradients (5 atoms, 3,042 k-points): 23 s on 4 vCPUs (Intel Xeon).", "r²SCAN single point with electric field gradients on a coarser k-mesh as a check (5 atoms, 1,400 k-points): 24 s on 4 vCPUs (Intel Xeon).", "r²SCAN single point (5 atoms, 720 k-points): 13 s on 4 vCPUs (AMD EPYC).", "Together these used 4.0 vCPU-minutes."]}}